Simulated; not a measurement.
{"formula": "CrAl3", "space_group": "I4/mmm", "property": "magnetocrystalline anisotropy and orbital moments", "method": {"name": "r²SCAN with spin–orbit coupling, in the projected form, by second variation, summed by tetrahedra", "program": "dft", "known_error": "On 20 ferromagnetic metals in our tests, given their measured structures and orders, it had the measured easy direction for 16 and the anisotropy constant within a factor of two for 10, but another order can reverse its sign. r²SCAN has no unique form for spins that can tilt. On 60 random magnets with small cells, in the DFT code but with smearing, older PAW data and coarser k-meshes, the spin–orbit part in its multicollinear form, which we trust less, differed from the projected form's by a median of 21%, and had the other sign for 6. In the projected form, second variation came within 10% of self-consistent runs for 56 of the 58 of those that had both."}, "notes": ["The anisotropy is for 0 K, and includes the dipolar energy. We haven't tested the orbital moments against measurements.", "An element's sites are numbered as they come in the structure.", "The remaining notes are on the crystal's structure and ground state.", "r²SCAN can give a metal moments that are too large, or that the real one lacks, and can choose the wrong order."], "structure": {"cell": {"a": 3.822, "c": 8.05}, "sites": [["Cr", "2a", 0, 0, 0], ["Al", "2b", 0, 0, 0.5], ["Al", "4d", 0, 0.5, 0.25]], "relaxed_in": "r²SCAN", "starting_structure": "a calculated one from the Materials Project"}, "values": {"anisotropy_constant_MJ_per_m3": -0.14, "anisotropy_energy_meV_per_magnetic_atom": -0.052, "easy_plane_at_right_angles_to": "c", "direction_is_clear_of_the_k_point_error": true, "orbital_moments_μB": {"spins along c": {"Cr": -0.007}, "spins along a": {"Cr": -0.006}}}, "ground_state": {"method": "r²SCAN", "program": "dft", "energy_above_hull_meV_per_atom": 0, "magnetic_order": "antiferromagnetic"}, "notes_on_the_results": {"notes": ["In the calculated order, spins are parallel out to 3.82 Å, and opposed in all of the Cr–Cr pairs at 4.85 Å and in none at 5.41 Å. The real crystal's pattern can be another.", "Spin–orbit coupling is added to the collinear state by second variation. In r²SCAN the spin moments within atomic spheres are Cr ±2.74, Al1 ±0.09 μB.", "The spins lie in the plane at right angles to c. Along c they cost 0.052 meV per magnetic atom more, so K = −0.141 MJ/m³, to within about 0.003 from the k-points and how they are summed.", "In meV per magnetic atom, the energy along a less that along c is made of −0.006 from spin–orbit coupling in second variation with smearing, +0.000 from removing the smearing and −0.045 from the dipolar fields between the atoms (without a sample's shape). Half the change in each element's spin–orbit energy is Cr −0.001, Al −0.005. That splits what two elements cause together equally between them, and would add up to the first part if second order were exact.", "Orbital moments are means over a site's atoms, projected on orthogonalised (Löwdin) atomic orbitals, in second variation, and positive where parallel to the atom's spin.", "The dipolar part is summed over the spin density of the run without spin–orbit coupling. It leaves out each atom's field on itself, taking an atom to be all the points that lie nearest to it.", "In its projected form, r²SCAN sees the spin density only along the direction that is being tested, so a tilt of the spins away from that direction has no exchange field.", "The finest k-mesh has 3,456 points. The directions' energies are summed on it by tetrahedra, which have no smearing but converge more slowly with the k-mesh. The density, the spin and orbital moments and the elements' shares have a Gaussian smearing of 0.1 eV. The PAW data and the cutoff, of 528 eV, are the defaults of the DFT code."]}, "run_times": {"this_property": ["r²SCAN single point (8 atoms, 432 k-points, spin-polarised): 8 s on 4 vCPUs (Intel Xeon).", "NumPy and SciPy, dipolar sum over the spin density: 2 s on 4 vCPUs (Intel Xeon).", "r²SCAN single point with force-theorem magnetic anisotropy, continued from the converged state (8 atoms, 432 k-points, 3,456-point k-mesh for the non-self-consistent bands, spin-polarised): 78 s on 4 vCPUs (Intel Xeon).", "Together these used 5.9 vCPU-minutes."]}}